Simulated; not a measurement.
{"material": "amorphous Tm₀.₈Si₀.₂O₁.₃₇N₀.₁₅ on 4H-SiC", "family": "amorphous insulators on GaN and silicon carbide", "design": {"channel": "4H-SiC", "host": "Tm", "guest": "Si", "share": 0.2, "nitrogen": 0.1}, "what": "one cell of amorphous Tm₀.₈Si₀.₂O₁.₃₇N₀.₁₅", "formula": "Tm32N6O55Si8", "method": "Quenched from the melt with the learned potential PET-MAD, which also gave the vibrations, and relaxed with its cell in r²SCAN (our DFT code). The gap with vibrations is from one snapshot, so its difference from the gap at rest is noisy. A gap is at Γ. It passes over one filled level for every 20 anions, and up to as many empty ones that are spread over fewer than ten atoms. The optical permittivity is from r²SCAN in VASP.", "check_against_measurements": {"summary": "Barriers for holes were compared with 18 photoemission values from three groups, mostly of simple oxides on GaN. A change of insulator within one group's values was 0.63 eV off, against 1.03 eV for predicting no change, but among the metal oxides alone it was hardly better than predicting no change. Barriers for electrons failed the same check (1.6 eV off, no better than no change), and oxynitrides, the interface's own dipole and the other properties are unchecked.", "properties": {"barrier for holes": {"bar": "missed, with an error in a change of 0.63 eV, where 0.5 was allowed and predicting no change gives 1.03", "least_change_taken_as_resolved": "0.65 eV"}}, "failed": {"barrier for electrons": "an error in a change of 1.63 eV, against a bar of 0.50 and 1.60 for predicting no change"}}, "known_limit": "Against 12 measured cases on GaN and SiC, ten of this method's conduction edges were within about 0.8 eV, as often high as low. MgO's was about 3 eV too low, and that of an oxide of Al and Ti 1.5 eV too high. So a change in the barrier for electrons between insulators was no better than predicting none. Where our DFT code holds a lanthanide's 4f shell in the core, it uses pslibrary's PAW files with an added f projector. That projector was set by agreement with VASP, so a repeat in VASP isn't wholly independent.", "caveats": ["The learned potential treated Tm as Lu. DFT has Tm with its 4f shell in the core, so the edges leave out any 4f levels.", "By our own rule, a cell is partly crystallised if its cations' strongest Bragg peak is over half a perfect crystal's. Glassy ones have 0.15 to 0.4 of it, and some lie between.", "The hybrid's gaps of these glasses can miss those of real films by about 2 eV either way. Silica's is 9.9 eV against a measured 8.9 (Afanas'ev and Stesmans, 2000), and MgO's barriers on GaN are 2.3 eV for holes and 0.1 for electrons, against a measured 1.2 and 2.8 (Supardan and colleagues, 2019)."], "quench_ps": 14.1, "partly_crystallised": false, "density_g_cm3": 7.927, "optical_permittivity_zz": 3.657, "gap_ev": {"r2scan": 3.785, "hse06": 4.654, "dielectric_dependent_pbe0": 5.578, "dielectric_dependent_pbe0_with_vibrations": 5.271}, "cations": {"Si": {"anions_around": 4.0, "median_bond_angstrom": 1.649}, "Tm": {"anions_around": 6.312, "median_bond_angstrom": 2.244}}, "largest_force_left_ev_angstrom": 0.038, "structure_from_learned_potential": {"lattice_angstrom": [[11.076, 0.0, 0.0], [0.0, 11.076, 0.0], [0.0, 0.0, 11.076]], "sites_fractional": [["O", 0.5328, 0.2176, 0.3344], ["O", 0.786, 0.1279, 0.9175], ["Tm", 0.4544, 0.906, 0.7693], ["O", 0.0261, 0.5321, 0.6517], ["Tm", 0.3355, 0.4444, 0.8203], ["Tm", 0.6651, 0.8797, 0.5751], ["N", 0.9879, 0.4554, 0.1841], ["Tm", 0.7027, 0.921, 0.2651], ["O", 0.6217, 0.8869, 0.0963], ["O", 0.4149, 0.3136, 0.6929], ["Tm", 0.0098, 0.3726, 0.7654], ["O", 0.8345, 0.8093, 0.5711], ["Tm", 0.4239, 0.653, 0.6052], ["O", 0.0795, 0.7492, 0.5961], ["O", 0.418, 0.9209, 0.5069], ["Si", 0.4163, 0.658, 0.0092], ["Tm", 0.4618, 0.1195, 0.5042], ["Tm", 0.0131, 0.4195, 0.3803], ["O", 0.9955, 0.0632, 0.1101], ["Tm", 0.7694, 0.1481, 0.708], ["O", 0.4059, 0.7908, 0.938], ["Tm", 0.1699, 0.4827, 0.1], ["Tm", 0.9018, 0.7235, 0.9045], ["Si", 0.7298, 0.27, 0.9398], ["O", 0.8291, 0.6052, 0.7731], ["O", 0.3069, 0.7991, 0.7036], ["O", 0.4857, 0.9193, 0.2775], ["O", 0.603, 0.2465, 0.013], ["O", 0.1167, 0.9527, 0.7959], ["N", 0.6822, 0.3108, 0.7964], ["Tm", 0.8674, 0.6252, 0.586], ["N", 0.1228, 0.0216, 0.5646], ["O", 0.735, 0.7019, 0.2799], ["Si", 0.4291, 0.8367, 0.3815], ["N", 0.8445, 0.6054, 0.0567], ["O", 0.2991, 0.2137, 0.465], ["O", 0.7018, 0.528, 0.5484], ["O", 0.052, 0.3214, 0.5542], ["O", 0.0912, 0.6882, 0.8225], ["N", 0.8377, 0.3381, 0.0214], ["Tm", 0.9938, 0.0549, 0.9121], ["Tm", 0.6603, 0.6844, 0.1007], ["Tm", 0.7126, 0.1786, 0.4009], ["Si", 0.1201, 0.6387, 0.6868], ["O", 0.3503, 0.1446, 0.1308], ["O", 0.0298, 0.4705, 0.9448], ["O", 0.7087, 0.7634, 0.9198], ["Tm", 0.5783, 0.3933, 0.626], ["O", 0.6246, 0.2118, 0.575], ["Tm", 0.4325, 0.9482, 0.0949], ["Tm", 0.2008, 0.8198, 0.9061], ["O", 0.4891, 0.5332, 0.7367], ["O", 0.8748, 0.9219, 0.8265], ["O", 0.5393, 0.5865, 0.9709], ["O", 0.5768, 0.4826, 0.2468], ["O", 0.06, 0.2263, 0.3132], ["O", 0.0743, 0.8696, 0.2538], ["O", 0.4284, 0.4852, 0.4971], ["Tm", 0.9123, 0.2333, 0.1838], ["Si", 0.2023, 0.7916, 0.2275], ["O", 0.5647, 0.7601, 0.6911], ["O", 0.1906, 0.3316, 0.7529], ["O", 0.2584, 0.8606, 0.1097], ["Si", 0.2682, 0.2057, 0.0207], ["O", 0.6408, 0.9978, 0.7293], ["O", 0.2964, 0.5814, 0.9685], ["Tm", 0.2597, 0.3808, 0.5549], ["O", 0.7836, 0.098, 0.2434], ["Si", 0.9153, 0.4678, 0.0467], ["Tm", 0.6441, 0.6225, 0.8088], ["O", 0.3476, 0.4105, 0.1895], ["Tm", 0.4035, 0.5546, 0.3126], ["O", 0.0347, 0.8565, 0.0107], ["O", 0.3641, 0.2922, 0.9449], ["O", 0.8232, 0.335, 0.3542], ["Tm", 0.2485, 0.2616, 0.2833], ["O", 0.2069, 0.4391, 0.3734], ["N", 0.2855, 0.7844, 0.3562], ["Tm", 0.5162, 0.3153, 0.1705], ["O", 0.8554, 0.0759, 0.5505], ["Tm", 0.6947, 0.9542, 0.9262], ["O", 0.9143, 0.583, 0.4006], ["O", 0.2059, 0.1117, 0.9286], ["O", 0.8653, 0.8601, 0.1656], ["O", 0.386, 0.0747, 0.703], ["O", 0.25, 0.5674, 0.6697], ["Tm", 0.9707, 0.922, 0.6525], ["Tm", 0.4966, 0.195, 0.833], ["Tm", 0.1981, 0.1233, 0.7238], ["Tm", 0.9345, 0.6702, 0.2272], ["O", 0.5016, 0.0189, 0.9245], ["Si", 0.9942, 0.9208, 0.1389], ["O", 0.977, 0.1786, 0.7625], ["O", 0.4386, 0.6812, 0.1515], ["O", 0.1455, 0.6599, 0.1903], ["O", 0.166, 0.2845, 0.0893], ["Tm", 0.0168, 0.1526, 0.4835], ["Tm", 0.2255, 0.8682, 0.5393], ["O", 0.5061, 0.7192, 0.4277], ["Tm", 0.7259, 0.5167, 0.3596], ["O", 0.6402, 0.9987, 0.435]]}, "structure_after_r2scan": {"lattice_angstrom": [[11.328, 0.205, 0.058], [0.205, 10.763, 0.065], [0.058, 0.065, 11.335]], "sites_fractional": [["O", 0.5297, 0.2213, 0.354], ["O", 0.7845, 0.1305, 0.923], ["Tm", 0.4693, 0.9017, 0.7668], ["O", 0.0516, 0.5357, 0.6266], ["Tm", 0.3343, 0.4484, 0.8061], ["Tm", 0.714, 0.8935, 0.5953], ["N", 0.9909, 0.4593, 0.1853], ["Tm", 0.6991, 0.9124, 0.2549], ["O", 0.6258, 0.8697, 0.0836], ["O", 0.4236, 0.3097, 0.6829], ["Tm", 0.9973, 0.3911, 0.764], ["O", 0.86, 0.7731, 0.6257], ["Tm", 0.4442, 0.6613, 0.5898], ["O", 0.115, 0.7632, 0.5736], ["O", 0.4285, 0.9535, 0.4855], ["Si", 0.4167, 0.6593, 0.9919], ["Tm", 0.4551, 0.1462, 0.5328], ["Tm", 0.9758, 0.4111, 0.3799], ["O", 0.9984, 0.0495, 0.1107], ["Tm", 0.7786, 0.1549, 0.722], ["O", 0.3976, 0.7944, 0.921], ["Tm", 0.1724, 0.4804, 0.1027], ["Tm", 0.905, 0.7022, 0.893], ["Si", 0.7284, 0.2767, 0.95], ["O", 0.8445, 0.5505, 0.7769], ["O", 0.3371, 0.8111, 0.6709], ["O", 0.5016, 0.935, 0.264], ["O", 0.603, 0.2582, 0.023], ["O", 0.1236, 0.9554, 0.8135], ["N", 0.6763, 0.319, 0.8093], ["Tm", 0.8654, 0.5847, 0.5887], ["N", 0.1262, 0.0405, 0.5882], ["O", 0.7232, 0.6965, 0.2622], ["Si", 0.4398, 0.861, 0.3699], ["N", 0.842, 0.6045, 0.0536], ["O", 0.2956, 0.2234, 0.4726], ["O", 0.6797, 0.5367, 0.5568], ["O", 0.9266, 0.3468, 0.5746], ["O", 0.0864, 0.7026, 0.793], ["N", 0.8446, 0.3345, 0.0228], ["Tm", 0.9943, 0.0641, 0.9168], ["Tm", 0.6551, 0.6692, 0.0858], ["Tm", 0.7032, 0.173, 0.3965], ["Si", 0.1335, 0.6482, 0.6651], ["O", 0.3607, 0.1381, 0.1235], ["O", 0.0311, 0.4812, 0.9492], ["O", 0.7155, 0.75, 0.8989], ["Tm", 0.5921, 0.3843, 0.6428], ["O", 0.6425, 0.2051, 0.5785], ["Tm", 0.4356, 0.9334, 0.0875], ["Tm", 0.1964, 0.8091, 0.9134], ["O", 0.4892, 0.5346, 0.7304], ["O", 0.8868, 0.9208, 0.8413], ["O", 0.537, 0.5843, 0.9521], ["O", 0.5628, 0.49, 0.2327], ["O", 0.0296, 0.2108, 0.3396], ["O", 0.072, 0.8374, 0.244], ["O", 0.4038, 0.5059, 0.4728], ["Tm", 0.9012, 0.22, 0.1881], ["Si", 0.2146, 0.7935, 0.2235], ["O", 0.5862, 0.7641, 0.6772], ["O", 0.1846, 0.3411, 0.7313], ["O", 0.2511, 0.8644, 0.1002], ["Si", 0.2681, 0.2038, 0.0283], ["O", 0.6498, 0.0068, 0.7437], ["O", 0.2957, 0.5855, 0.9615], ["Tm", 0.2602, 0.4049, 0.5463], ["O", 0.7652, 0.1006, 0.2306], ["Si", 0.9192, 0.4664, 0.0505], ["Tm", 0.6529, 0.6088, 0.7936], ["O", 0.3343, 0.4039, 0.2109], ["Tm", 0.3924, 0.5788, 0.2925], ["O", 0.0323, 0.8218, 0.0152], ["O", 0.3507, 0.2957, 0.9422], ["O", 0.7938, 0.3409, 0.3342], ["Tm", 0.2208, 0.2563, 0.3012], ["O", 0.1621, 0.4174, 0.3914], ["N", 0.2969, 0.8237, 0.3414], ["Tm", 0.5037, 0.3068, 0.1849], ["O", 0.8639, 0.0376, 0.587], ["Tm", 0.7043, 0.9473, 0.9271], ["O", 0.8794, 0.5824, 0.3985], ["O", 0.1988, 0.1187, 0.9381], ["O", 0.8657, 0.8592, 0.1675], ["O", 0.3902, 0.0767, 0.7161], ["O", 0.2644, 0.5793, 0.6688], ["Tm", 0.9977, 0.9019, 0.6752], ["Tm", 0.4998, 0.194, 0.8512], ["Tm", 0.2057, 0.1312, 0.7402], ["Tm", 0.9119, 0.6654, 0.2263], ["O", 0.5092, 0.015, 0.9284], ["Si", 0.9956, 0.9016, 0.1339], ["O", 0.9775, 0.1899, 0.7683], ["O", 0.4431, 0.6979, 0.1269], ["O", 0.2113, 0.6426, 0.2071], ["O", 0.1679, 0.2783, 0.1064], ["Tm", 0.9933, 0.1607, 0.5248], ["Tm", 0.2442, 0.8976, 0.5279], ["O", 0.5046, 0.7272, 0.407], ["Tm", 0.6919, 0.5278, 0.3635], ["O", 0.6817, 0.9731, 0.4315]]}, "run_times": ["r²SCAN and HSE06 on the channel's crystal in our DFT code (8 atoms): 8 s on 16 vCPUs (Intel Xeon).", "melt, quench and vibrations of the glass with PET-MAD, 6 runs (101 atoms): 1,904 to 4,899 s each on 4 vCPUs (AMD EPYC).", "r²SCAN relaxation of the glass in our DFT code, 6 runs (101 atoms): 427 to 853 s each on 16 vCPUs (Intel Xeon).", "levels of the glass in our DFT code, once with HSE06 and twice with dielectric-dependent PBE0, 6 runs (101 atoms): 303 to 418 s each on 16 vCPUs (Intel Xeon).", "melt and quench of the insulator on the channel with PET-MAD, 10 runs (278 atoms): 1,400 to 1,876 s each on 16 vCPUs (AMD EPYC).", "r²SCAN relaxation of the stack in our DFT code, 10 runs (374 atoms): 237 to 571 s each on 16 vCPUs (Intel Xeon)."]}